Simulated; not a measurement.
{"formula": "CaCoP4O12", "space_group": "C2/c", "property": "refractive index and optical absorption", "method": {"name": "r²SCAN+U by independent particles, moved to HSE06's gap, without excitons, local fields, phonons or spin–orbit coupling", "program": "dft", "known_error": "We have no test on magnets, and in our tests on 54 other crystals with direct gaps over 1.2 eV, it missed the refractive index measured below the gap by 3% on average."}, "notes": ["In a magnet one shift for all transitions is crude, and those within an ion's own shell, which colour many such crystals, are missing.", "The onsets share the error of HSE06's gap. In our tests on 44 magnetic insulators of 3d metals, HSE06 missed the measured gap, mostly an edge of absorption, by 0.7 eV on average, and was usually too wide.", "Coordinates of k are in the reciprocal axes of the conventional cell.", "The remaining notes are on the crystal's structure and ground state.", "In our tests on oxides, the gap in r²SCAN with a U missed measured ones by 0.5 eV on average, and was about as often too wide as too narrow.", "r²SCAN+U can choose the wrong magnetic order, or give one to a crystal that really has none."], "caution": "Some of these results are doubtful; see the notes after them.", "structure": {"cell": {"a": 12.231, "b": 8.715, "c": 9.918, "beta": 118.65}, "sites": [["Ca", "4e", 0, 0.5499, 0.25], ["Co", "4c", 0.25, 0.25, 0], ["P", "8f", 0.0029, 0.2206, 0.471], ["P", "8f", 0.1916, 0.0025, 0.6965], ["O", "8f", 0.0392, 0.3607, 0.4199], ["O", "8f", 0.0558, 0.2376, 0.9264], ["O", "8f", 0.0868, 0.1191, 0.1761], ["O", "8f", 0.1228, 0.1128, 0.5512], ["O", "8f", 0.2111, 0.4193, 0.8274], ["O", "8f", 0.233, 0.0855, 0.8424]], "relaxed_in": "r²SCAN+U (U = 2.3 eV on Co)", "starting_structure": "a calculated one from the Materials Project"}, "values": {"refractive_index_at_long_wavelengths": 1.59, "electronic_permittivity": 2.54, "refractive_index_at_589_nm": 1.61, "refractive_index_at_589_nm_by_polarisation": {"at 45° from a": 1.59, "along b": 1.61, "at 16° from c": 1.62}, "birefringence_at_long_wavelengths": 0.021, "birefringence_at_589_nm": 0.022, "abbe_number": 75, "onset_of_direct_absorption_at_1_per_μm_eV": 5.71, "onset_above_band_gap_eV": 0.69, "onset_of_direct_absorption_at_10_per_μm_eV": 8.81, "direct_absorption_at_589_nm_per_μm": 0, "efficiency_of_an_ideal_solar_cell_0.5_μm_thick_by_direct_absorption_percent": 0.0}, "ground_state": {"method": "r²SCAN+U", "program": "dft", "energy_above_hull_meV_per_atom": 0, "magnetic_order": "antiferromagnetic"}, "notes_on_the_results": {"notes": ["Every transition is moved up by 1.17 eV, which makes the least direct gap 5.03 eV, as in HSE06. That is also its band gap, to within 0.02 eV.", "The transition across r²SCAN+U's least direct gap, at the zone-boundary point k = (1, 0, 0), is forbidden or nearly so: its Kane energy 2|p|²/m is under 0.01 eV. No transition at that point up to 3.0 eV higher has a mean Kane energy of 1 eV.", "Direct absorption that is under 1 per μm, but can still matter in a thick piece, begins at the least direct gap of 5.03 eV.", "Some polarisation reaches 1 per μm at 5.70 eV, but from 5.81 to 6.07 eV none does, and only at 6.23 eV do they all. The first polarisation lies at 7° from c and the last nearly perpendicular to the ab plane, 44° apart. In between, the strongest absorption falls back to 0.00 per μm, at 6.00 eV.", "Up to 12 eV, the mean ε₂, smoothed, has peaks of 0.24 at 7.0 eV and 3.4 at 11.2 eV.", "A weaker band lies below the main absorption, and the onset at 1 per μm may be either's."]}, "run_times": {"this_property": ["HSE06 single point with band energies (36 atoms, 16 k-points, bands at 7 k-points, spin-polarised): 1.9 min on 16 vCPUs (AMD EPYC).", "r²SCAN+U single point with independent-particle optics, 2 runs (36 atoms, 84 k-points, spin-polarised): 3.8 min (1 k-point for the optics, 80 empty bands) and 32 min (122 empty bands) on 16 vCPUs (AMD EPYC).", "Together these used 9.9 vCPU-hours."]}}